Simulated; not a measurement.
{"series": "Knocking Br, kicked with any ligands of its own, off bare amorphous HfO₂, along the normal, after a modification (added HBr)", "what_changes": "the coverage, and with it the site", "about": "These values are gathered from the members' own records, and the series may have further members that aren't given here. A pair of members is compared in the methods that have both. The methods disagree on it if two put it in opposite orders, each by more than any stated margin, and it's otherwise too close to tell if one is within that margin. Signs are counted likewise. A percentage is null where the mean size is within the margin. Agreement between methods doesn't show that they're right.", "quantities": [{"quantity": "the least kick that takes it off, in eV", "methods_and_checks": ["Molecular dynamics in r²SCAN in VASP, on few k-points, with each threshold found to within 3%. Where surfaces are compared, each has one site, chosen for its few bonds to the host, and beside a foreign atom if any is. It needn't be the easiest site. A group's atoms all get the same velocity, and the threshold for a recoil of just one of them could be quite different. A sample was searched again in other functionals. Three thresholds in r²SCAN were checked against electron-beam damage. A threshold's largest part is the energy to free an atom, which was checked by 24 elements' cohesive energies, without zero-point or spin–orbit terms. In r²SCAN those are a mean of 0.36 eV (6%) off, and the differences between elements 0.51 eV (25%), of which 94% have the right sign. The three thresholds meet the marks that were set beforehand, and those differences miss theirs, of 20%. Neither check has a surface of this sort, so it's unchecked."], "members": [{"member": "1 in the cell, or 0.8 per nm²: Br from atom 94, with 1 bond to Hf", "note": "Its own record lists doubts.", "r²SCAN": 5.52}, {"member": "9 in the cell, or 7.5 per nm²: Br from atom 82, with 0 bonds to the rest", "note": "Its own record lists doubts.", "r²SCAN": 5.16}]}, {"quantity": "the frozen removal energy, in eV", "methods_and_checks": ["In VASP, on few k-points. The energy to take the kicked atoms far away with every atom frozen, theirs and the slab's, as single points on the r²SCAN structure. The slab and the free atoms are each neutral, and each the lowest that a few starting spins led to. The other methods start from r²SCAN's electronic states, and only rVV10 has long-range dispersion. Nothing relaxes, so it's more than a desorption energy. It can't be measured."], "members": [{"member": "1 in the cell, or 0.8 per nm²: Br from atom 94, with 1 bond to Hf", "note": "Its own record lists doubts.", "r²SCAN": 4.99, "r²SCAN+rVV10": 5.11, "PBEsol": 5.06, "RPBE": 4.55, "HSE06": 4.86}, {"member": "9 in the cell, or 7.5 per nm²: Br from atom 82, with 0 bonds to the rest", "note": "Its own record lists doubts.", "r²SCAN": 5.05, "r²SCAN+rVV10": 5.19, "PBEsol": 5.03, "RPBE": 4.52, "HSE06": 4.98}], "agreement": {"margin": 0.1, "all methods": {"on_each_member's_sign": {"agree": 2, "disagree": 0}, "on_each_pair's_order": {"agree": 0, "disagree": 0, "too_close_to_tell": 1}}, "r²SCAN+rVV10 against r²SCAN": {"on_each_member's_sign": {"agree": 2, "disagree": 0}, "on_each_pair's_order": {"agree": 0, "disagree": 0, "too_close_to_tell": 1}, "mean_difference": 0.13, "mean_absolute_difference_as_percent_of_the_mean_size": 2.6, "mean_absolute_difference_in_changes_between_members_as_percent_of_their_mean_size": null}, "PBEsol against r²SCAN": {"on_each_member's_sign": {"agree": 2, "disagree": 0}, "on_each_pair's_order": {"agree": 0, "disagree": 0, "too_close_to_tell": 1}, "mean_difference": 0.025, "mean_absolute_difference_as_percent_of_the_mean_size": 0.9, "mean_absolute_difference_in_changes_between_members_as_percent_of_their_mean_size": null}, "RPBE against r²SCAN": {"on_each_member's_sign": {"agree": 2, "disagree": 0}, "on_each_pair's_order": {"agree": 0, "disagree": 0, "too_close_to_tell": 1}, "mean_difference": -0.485, "mean_absolute_difference_as_percent_of_the_mean_size": 9.7, "mean_absolute_difference_in_changes_between_members_as_percent_of_their_mean_size": null}, "HSE06 against r²SCAN": {"on_each_member's_sign": {"agree": 2, "disagree": 0}, "on_each_pair's_order": {"agree": 0, "disagree": 0, "too_close_to_tell": 1}, "mean_difference": -0.1, "mean_absolute_difference_as_percent_of_the_mean_size": 2.0, "mean_absolute_difference_in_changes_between_members_as_percent_of_their_mean_size": null}}}]}